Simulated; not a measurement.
{"formula": "Pd7GeSb2", "space_group": "I4/mmm", "property": "orbital make-up of the electronic states", "method": {"name": "r²SCAN, with Löwdin's projections of the states", "program": "our DFT code", "known_error": "In our tests on 61 crystals, our DFT code and VASP agreed within 0.05 eV on a centre and 1 point on a share nine times in ten, but another choice of orbitals often changes a share by 10 to 60% of itself, and typically moves a centre by 0.1 eV, or by 0.3 for an early metal's d and 0.7 for a metal's p."}, "notes": ["Our DFT code projects the states on free atoms' orbitals, made orthogonal by Löwdin's method, and our own script averages over energy, so counts and shares are approximate.", "A shell's centre is the mean energy of the middle 80% of its filled states, over all its element's atoms, and its marks are the means around their 10% and 90% points. Its count includes its share of the bonds, so a formally empty shell has one too.", "Energies are from the Fermi level, and states are counted down to −12 eV, or −17 for Ge 4s, Ge 4p, Sb 5s and Sb 5p. A shell may have gaps between its marks, so its centre is a mean and needn't be a level. Weight in a distant band can pull a mark far out, and the centre too.", "Densities of states are of both spins, and are converged to about 5%, except beside narrow peaks and in dips. Those at the Fermi level are averaged over about 0.1 eV, so beside a steep edge they take in its tail.", "The rest of the states lies in shells that aren't named, such as most elements' outer s, or in no orbital, as between the atoms. Most metals' empty p shells aren't projected on, so their neighbours' counts and shares take in part of that weight.", "These states are calculated without spin–orbit coupling, which would split Sb 5p."], "values": {"filled_shells": {"Pd 4d": {"electrons_per_atom": 9.3, "centre_eV": -3.3, "lower_mark_eV": -5.3, "upper_mark_eV": -1.6}, "Ge 4s": {"electrons_per_atom": 1.5, "centre_eV": -8.97, "lower_mark_eV": -10.4, "upper_mark_eV": -1.6}, "Ge 4p": {"electrons_per_atom": 2.6, "centre_eV": -4.47, "lower_mark_eV": -6.2, "upper_mark_eV": -1.0}, "Sb 5s": {"electrons_per_atom": 1.6, "centre_eV": -10.31, "lower_mark_eV": -11.3, "upper_mark_eV": -3.8}, "Sb 5p": {"electrons_per_atom": 3.3, "centre_eV": -4.19, "lower_mark_eV": -6.1, "upper_mark_eV": -0.9}}, "states_at_the_fermi_level_per_eV_per_atom": 0.23, "mean_states_per_eV_per_atom_in_ranges_from_the_fermi_level": {"−1.5 to 0 eV": 0.48, "−0.3 to 0 eV": 0.21, "0 to 0.3 eV": 0.33, "0 to 1.5 eV": 0.45}, "shares_at_the_fermi_level_percent": {"Pd 4d": 45, "Sb 5p": 28, "Ge 4p": 14, "Sb 5s": 2, "Ge 4s": 1, "the rest": 10}, "states_at_the_fermi_level_per_eV_per_atom_of_its_element": {"Pd 4d": 0.14, "Ge 4s": 0.026, "Ge 4p": 0.31, "Sb 5s": 0.021, "Sb 5p": 0.32}}, "structure": {"cell": {"a": 3.967, "c": 22.135}, "sites": [["Pd", "2a", 0, 0, 0], ["Pd", "4d", 0, 0.5, 0.25], ["Pd", "8g", 0, 0.5, 0.086], ["Ge", "2b", 0, 0, 0.5], ["Sb", "4e", 0, 0, 0.1668]], "relaxed_in": "r²SCAN", "starting_structure": "a calculated one from the Alexandria database"}, "ground_state": {"method": "r²SCAN", "program": "our DFT code", "energy_above_hull_meV_per_atom": 93, "magnetic_order": "none"}, "notes_on_the_results": {"notes": ["Within 1.5 eV of the Fermi level the density of states, per eV and atom and averaged over about 0.1 eV, is highest (0.76) at −1.20 eV. Within 1.5 eV of the Fermi level it is lowest (0.21) at −0.15 eV."]}, "run_times": {"this_property": ["Our DFT code, r²SCAN single point with density of states (10 atoms, 9×9×9 k-mesh, 17×17×17 k-mesh for the density of states): 24 s on 16 vCPUs (AMD EPYC)."]}}